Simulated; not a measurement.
{"formula": "TaFe5Pt6", "space_group": "Cmmm", "property": "relaxed structure and formation energy", "method": {"name": "r²SCAN", "program": "our DFT code", "known_error": "On magnetic metals in our tests, it missed measured formation enthalpies by 0.08 eV per atom and volumes by 2% on average. Its competing phases and elements may have used any of our builds. Put on one zero, their energies agreed within 0.13 meV per atom in nine of ten, but about one magnetic run in fifty ended in another state."}, "notes": ["A learned potential took the relaxation's first steps, and DFT finished it. No distortion of lower symmetry was looked for, except any that an order of spins or orbitals brings, so the crystal may be unstable against one.", "The values with spin–orbit coupling rest on a further run, with no atom moved and the spins started along c. All the others leave it out. In our tests on six compounds, our DFT code and VASP differed by 0.01 eV per atom on average in the coupling's effect on the formation energy.", "The hull is built from a list of measured and predicted phases of these elements, in the same method. Most of those were relaxed by a learned potential and then loosely by DFT, which in a few left the potential's cell as it was.", "In our tests the cohesive energies of 22 transition metals missed by 0.4 eV per atom on average, and a compound carries its elements' errors in proportion.", "The states at the Fermi level are averaged over about 0.1 eV.", "A label such as Fe1 counts that element's sites, in the structure's order.", "The formation energy is relative to bcc Ta, ferromagnetic bcc Fe and fcc Pt.", "Our list of phases has no other structure of this formula, so none was compared.", "r²SCAN puts the magnetic metals Cr, Fe and Co too low in energy beside many of their compounds, so one that has been made can seem unstable, most of all where that element is among its competing phases. In our tests, the formation energies of CoSb, Co₂P, Zr₂Co, HfCo₂, FeGe, FeSi and Cr₃Si lay about 0.1 to 0.2 eV per atom above measured ones, but those of Pt's alloys with Cr or Fe (CrPt₃, FePt, FePt₃ and Fe₃Pt) lay about as far below.", "r²SCAN can give a metal moments that are too large, or that the real one lacks, and can choose the wrong order."], "values": {"formation_energy_eV_per_atom": -0.429, "energy_above_hull_meV_per_atom": 10, "cohesive_energy_eV_per_atom": 5.88, "band_gap_eV": 0.0, "states_at_fermi_level_per_eV_per_atom": 0.53, "unenhanced_sommerfeld_coefficient_mJ_per_K2_per_mol_of_atoms": 1.24, "density_g_per_cm3": 15.84, "volume_Å3_per_atom": 14.25, "magnetic_order": "ferromagnetic", "kind_of_order_is_decided_in_this_method": true, "net_moment_μB_per_formula_unit": 16.25, "formation_energy_with_spin_orbit_eV_per_atom": -0.418, "band_gap_with_spin_orbit_eV": 0.0, "states_at_fermi_level_with_spin_orbit_per_eV_per_atom": 0.52, "dimensions_of_bonding": 3, "is_polar": false, "nearest_neighbours_Å": {"Fe–Fe": 2.64, "Fe–Pt": 2.68, "Ta–Pt": 2.71}, "neighbours": {"Ta": "8 Pt (4 at 2.71 and 4 at 2.74 Å) and 4 Fe at 2.78 Å [cuboctahedron]", "Fe1": "8 Pt (4 at 2.70 and 4 at 2.72 Å) and 4 Fe at 2.71 Å [cuboctahedron]", "Fe2": "2 Fe at 2.64 Å, 8 Pt (2 at 2.68, 4 at 2.73 and 2 at 2.76 Å) and 2 Ta at 2.78 Å [cuboctahedron]", "Fe3": "8 Pt (4 at 2.69, 2 at 2.70 and 2 at 2.72 Å) and 4 Fe (2 at 2.71 and 2 at 2.78 Å) [cuboctahedron]", "Pt1": "6 Fe (2 at 2.70, 2 at 2.72 and 2 at 2.76 Å), 2 Ta at 2.71 Å and 4 Pt at 2.74 Å [cuboctahedron]", "Pt2": "7 Fe at 2.68 to 2.73 Å, 4 Pt (2 at 2.72 and 2 at 2.74 Å) and 1 Ta at 2.74 Å [cuboctahedron]"}, "shortest_distances_of_other_pairs_Å": {"Ta–Ta": 3.86}, "lowest_mixture_of_other_formulas": [{"formula": "Fe3Pt", "space_group": "Pm-3n", "share_of_atoms": 0.333, "formation_energy_eV_per_atom": -0.207, "structure_is_from": "Alexandria"}, {"formula": "FePt", "space_group": "P4/mmm", "share_of_atoms": 0.333, "formation_energy_eV_per_atom": -0.341, "structure_is_from": "the Materials Project"}, {"formula": "TaPt3", "space_group": "P2_1/m", "share_of_atoms": 0.333, "formation_energy_eV_per_atom": -0.769, "structure_is_from": "the Materials Project"}], "energy_above_that_mixture_meV_per_atom": 10}, "structure": {"cell": {"a": 3.861, "b": 11.613, "c": 7.625}, "sites": [["Ta", "2a", 0, 0, 0], ["Fe", "2d", 0, 0, 0.5], ["Fe", "4i", 0, 0.3278, 0], ["Fe", "4j", 0, 0.3361, 0.5], ["Pt", "4l", 0, 0.5, 0.2492], ["Pt", "8n", 0, 0.1674, 0.2535]], "relaxed_in": "r²SCAN", "before_relaxation": {"source": "a calculated one from the Alexandria database", "space_group": "Cmmm", "cell": {"a": 3.874, "b": 11.614, "c": 7.682}, "sites": [["Ta", "2a", 0, 0, 0], ["Fe", "2d", 0, 0, 0.5], ["Fe", "4i", 0, 0.3282, 0], ["Fe", "4j", 0, 0.336, 0.5], ["Pt", "4l", 0, 0.5, 0.2501], ["Pt", "8n", 0, 0.1676, 0.2532]]}}, "notes_on_the_results": {"notes": ["The Fe₃Pt in the mixture lies 52 meV per atom below a measured form, which is in space group Pm-3m (COD 1523353)."]}, "run_times": {"relaxation_and_ground_state": ["The learned potential PET-OMat, first guess at the structure, which DFT may not use (12 atoms): 10 s on 4 vCPUs (AMD EPYC).", "Our DFT code, r²SCAN single point, 2 runs (12 atoms, spin-polarised): 33 s (48 k-points) and 67 s (216 k-points, light settings) on 4 vCPUs (AMD EPYC).", "Our DFT code, r²SCAN single point (24 atoms, 120 k-points, spin-polarised, light settings): 75 s on 16 vCPUs (AMD EPYC).", "Our DFT code, r²SCAN relaxation, 4 runs (spin-polarised): from 18 s (12 atoms, 240 k-points, 5 steps) to 1.8 min (24 atoms, 120 k-points, 5 steps) on 16 vCPUs, summing to 3.5 min.", "Our DFT code, r²SCAN single point, 8 runs (12 atoms, light settings): from 13 s (216 k-points) to 58 s (216 k-points, spin-polarised) on 4 vCPUs (AMD EPYC), summing to 3.6 min.", "Our DFT code, r²SCAN single point, 25 runs (spin-polarised): from 10 s (12 atoms, 300 k-points, light settings) to 93 s (48 atoms, 72 k-points, light settings) on 16 vCPUs (AMD EPYC), summing to 13 min.", "Our DFT code, r²SCAN single point with band energies (12 atoms, 540 k-points, bands at 204 k-points, spin-polarised): 54 s on 16 vCPUs (Intel Xeon).", "Our DFT code, r²SCAN single point with density of states (12 atoms, 108 k-points, 864-point k-mesh for the density of states, spin-polarised): 21 s on 16 vCPUs (AMD EPYC).", "Our DFT code, r²SCAN+SOC single point with density of states (12 atoms, 108 k-points, 864-point k-mesh for the density of states): 56 s on 16 vCPUs (AMD EPYC).", "Together these used 5.6 vCPU-hours."]}}